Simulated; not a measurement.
{"formula": "Sc4NiB14", "space_group": "P4/mnc", "property": "electric field gradients and quadrupole couplings", "method": {"name": "r²SCAN", "program": "our DFT code", "known_error": "In our tests on 74 crystals, 83 quadrupole couplings of various elements lay typically 10% from the measured ones, and within 25% four times in five, though small ones can be far off."}, "notes": ["The gradients are for atoms at rest. Vzz is the tensor's principal value of largest size. A coupling is the size of eQVzz/h, for the isotope's tabulated quadrupole moment Q (Stone, IAEA, INDC(NDS)-0833, 2021). A site's number counts its element's sites in the structure's order.", "The gradient at Ni is less sure than the known error says. In our repeats of gradients over 0.3 × 10²¹ V/m² that passed our other checks, our DFT code's and VASP's sizes differed by over a quarter at 17 of 48 sites of Ni and 12 of 44 of Ir, against 4% of all others."], "caution": "Some of these results are doubtful; see the notes after them.", "structure": {"cell": {"a": 7.027, "c": 7.169}, "sites": [["Sc", "8h", 0.195, 0.3347, 0], ["Ni", "2a", 0, 0, 0], ["B", "4e", 0, 0, 0.3881], ["B", "8g", 0.0871, 0.5871, 0.25], ["B", "16i", 0.0384, 0.8224, 0.2297]], "relaxed_in": "r²SCAN", "starting_structure": "a guess, made by putting other elements into another crystal's structure, and relaxing or resizing it with learned potentials"}, "values": {"sites": {"Sc": {"Vzz_1e21_V_per_m2": -2.24, "asymmetry": 0.21, "isotope": "45Sc", "quadrupole_coupling_size_MHz": 11.9, "highest_NQR_line_MHz": 2.54}, "Ni": {"Vzz_1e21_V_per_m2": 4.68, "asymmetry": 0.0, "isotope": "61Ni", "quadrupole_coupling_size_MHz": 18.3, "highest_NQR_line_MHz": 9.17}, "B1": {"Vzz_1e21_V_per_m2": -0.9, "asymmetry": 0.0, "Vzz_axis": "along c (towards a neighbouring B)", "isotope": "11B", "quadrupole_coupling_size_MHz": 0.881, "highest_NQR_line_MHz": 0.441}, "B2": {"Vzz_1e21_V_per_m2": 1.56, "asymmetry": 0.16, "Vzz_axis": "along c", "isotope": "11B", "quadrupole_coupling_size_MHz": 1.53, "highest_NQR_line_MHz": 0.77}, "B3": {"Vzz_1e21_V_per_m2": -0.92, "asymmetry": 0.12, "Vzz_axis": "at right angles to c (towards a neighbouring B)", "isotope": "11B", "quadrupole_coupling_size_MHz": 0.902, "highest_NQR_line_MHz": 0.452}}}, "ground_state": {"method": "r²SCAN", "program": "our DFT code", "energy_above_hull_meV_per_atom": 0, "magnetic_order": "none"}, "notes_on_the_results": {"notes": ["By Löwdin's projections, B1's p orbital along the axis of Vzz holds 0.92 electrons, and the two across it 0.83 each on average; B2's p orbital along the axis of Vzz holds 0.81 electrons, and the two across it 0.92 each on average; B3's p orbital along the axis of Vzz holds 0.90 electrons, and the two across it 0.85 each on average. These counts move charge from anions to cations, so they compare only between sites with like neighbours, and to about 0.03 electron. In our tests an imbalance of under 0.2 electron followed the gradient poorly.", "At Sc and Ni, a coarser mesh of k-points may change the gradient by up to a quarter, or by 0.04 × 10²¹ V/m² where it is small."]}, "run_times": {"this_property": ["Our DFT code, r²SCAN single point with electric field gradients, 2 runs (38 atoms): 11 s (150 k-points) and 13 s (288 k-points) on 16 vCPUs (AMD EPYC).", "Our DFT code, r²SCAN single point (38 atoms, 250 k-points): 21 s on 16 vCPUs (AMD EPYC).", "Together these used 12 vCPU-minutes."]}}